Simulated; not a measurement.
{"formula": "Sr4Cu2Al3", "space_group": "C2/m", "property": "optical response and colour of a metal", "method": {"name": "r²SCAN", "program": "dft", "known_error": "In our tests on 21 metals, its reflectance near 633 nm missed the measured one by 4 percentage points in the median, but by 19 to 28 in copper, TiN and AuAl₂, and in an earlier test by 38 in VN."}, "notes": ["The spectrum is that of independent particles, without local fields or spin–orbit coupling. The free electrons' damping isn't calculated, but taken as 0.1 eV. The transitions between bands are smeared by 0.1 eV, and their lifetimes, which would smooth peaks and dips, are left out.", "A reflectance is a flat surface's at normal incidence, and the colour is that of its mirror reflection in daylight. They and ε are means over polarisations. The film is free-standing and has that mean ε, and the sunlight is AM1.5G. The sphere is far smaller than the wavelength, and a value for a range is a mean over photon energy.", "r²SCAN puts the filled d bands of Cu too high, so any transitions from them begin too low, in a true metal by some tenths of an eV.", "The lowest plasmon is taken as the first energy at which ε₁ rises through zero with an ε₂ under 2, or under 5 if that zero is sharp. The strongest peak of energy loss can lie far higher. Over 8 eV ε₁ often grazes zero, so the plasmon can be many eV wide, and another zero could have counted. Its energy hasn't been tested against measurement."], "values": {"unscreened_plasma_energy_of_free_electrons_eV": 2.95, "least_unscreened_plasma_energy_over_polarisations_eV": 2.27, "polarisation_of_plasmon_and_onset": "in the direction in which the crystal conducts best", "lowest_plasmon_eV": 10.47, "interband_onset_eV": null, "reflectance_percent": {"450 nm": 47, "550 nm": 55, "633 nm": 61, "650 nm": 62}, "permittivity_at_633_nm": {"ε1": -7.4, "ε2": 12}, "interband_ε2": {"0.5 eV": 68, "0.75 eV": 37, "1 eV": 26, "1.25 eV": 25, "1.5 eV": 18, "2 eV": 11, "3 eV": 6.5, "5 eV": 3.7}, "plasmonic_quality_−ε1/ε2_at_633_nm": 0.63, "colour_CIELAB": {"L*": 79, "a*": 2, "b*": 9, "C*": 9}, "sunlight_absorbed_by_an_opaque_piece_percent": 40, "daylight_through_a_10_nm_film_percent": 40, "width_of_hyperbolic_range_eV": 0.0, "absorption_of_a_small_sphere_in_water_um2_per_um3": {"400 to 700 nm": 31, "700 to 1350 nm": 6.2}, "mean_interband_ε2_from_800_to_2500_nm": 32}, "structure": {"cell": {"a": 16.5, "b": 4.187, "c": 7.749, "beta": 108.28}, "sites": [["Sr", "4i", 0.2347, 0, 0.1891], ["Sr", "4i", 0.4198, 0, 0.6118], ["Cu", "4i", 0.4222, 0, 0.0517], ["Al", "2a", 0, 0, 0], ["Al", "4i", 0.0921, 0, 0.7718]], "relaxed_in": "r²SCAN", "starting_structure": "a calculated one from the Alexandria database"}, "ground_state": {"method": "r²SCAN", "program": "dft", "energy_above_hull_meV_per_atom": 73, "magnetic_order": "none"}, "notes_on_the_results": {"notes": ["The free electrons' plasma energy is 2.95 eV (3.7 along b, 2.7 nearly perpendicular to the ab plane and 2.3 at 7° from a). The plasmon is given for light polarised in the direction in which the crystal conducts best. With the transitions between bands, the lowest plasmon lies at 10.47 eV, where that polarisation's ε₁ rises through zero and ε₂, with the free electrons' part, is 0.48.", "For light polarised in the direction in which the crystal conducts best, the ε₂ of the transitions between bands is already over 1 at 0.3 eV, the lowest energy that is looked at, so no onset is given. A clear window, in which it stays under 1 just above the plasmon, is looked for only where the plasmon lies under 5 eV.", "The absorption of a small sphere of it in water has no strong, clear peak between 0.5 and 5 eV, but rises to 133 μm² per μm³ by 5 eV. The sphere's plasmon needs ε₁ near −3.5 and a small ε₂.", "From 0.67 eV to 1.25 eV, ε₁ is negative for one polarisation and positive for another, and that is the widest of several such stretches. But to count as hyperbolic it has to be larger in size than ε₂ in both, and no such range is 0.05 eV wide. Within that stretch it comes nearest at 0.92 eV, where ε is −31 + 28i along b and 11 + 23i at 46° from a."]}, "run_times": {"this_property": ["r²SCAN single point with independent-particle optics (9 atoms, 270 k-points, 135 bands, k·p interpolation between the k-points): 40 s on 16 vCPUs (AMD EPYC)."]}}